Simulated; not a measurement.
{"formula": "CrF5", "space_group": "C2/c", "property": "orbital make-up of the electronic states", "method": {"name": "r²SCAN+U+rVV10 (U = 1 eV on Cr), with Löwdin's projections of the states", "program": "our DFT code", "known_error": "In our tests on eleven compounds of Cr to Ni, VASP's U, which acts on other orbitals than our DFT code's, gave the d states 1 to 9 points more of the valence edge, in one made the lowest empty state another band's, and moved the d states' centre up by up to 0.4 eV and the anion's p down by up to 0.6 in the five where those were compared, while another choice of orbitals often changes a share by 10 to 60% of itself."}, "notes": ["Our DFT code projects the states on free atoms' orbitals, made orthogonal by Löwdin's method, and our own script averages over energy, so counts and shares are approximate.", "A shell's centre is the mean energy of the middle 80% of its filled states, over all its element's atoms, and its marks are the means around their 10% and 90% points. Its count includes its share of the bonds, so a formally empty shell has one too.", "What a shell has below the lowest energy that is counted, as in the 2s bands of N, O and F, is left out, so its count can be short.", "Energies are from the valence-band top, and states are counted down to −12 eV. A shell may have gaps between its marks, so its centre is a mean and needn't be a level. Weight in a distant band can pull a mark far out, and the centre too.", "The U lowers the filled states of the shell that it acts on and raises the empty ones, so these figures depend on its size.", "The shares of the highest filled and the lowest empty state are means over any states that are degenerate with them. Those within 0.3 eV can differ, since a flatter band nearby can outweigh that state.", "The rest of the states lies in shells that aren't named, such as most elements' outer s, or in no orbital, as between the atoms. Most metals' empty p shells aren't projected on, so their neighbours' counts and shares take in part of that weight.", "The remaining notes are on the crystal's structure and ground state.", "In our tests on five chlorides and bromides, the gap in r²SCAN with a U was up to 1.5 eV too narrow. We have tested no fluoride, whose gap may be several eV too narrow.", "r²SCAN+U+rVV10 can choose the wrong magnetic order, or give one to a crystal that really has none."], "caution": "The crystal's structure or ground state is in some doubt; see the notes after the results.", "values": {"filled_shells": {"Cr 3d": {"electrons_per_atom": 3.6, "centre_eV": -4.35, "lower_mark_eV": -5.8, "upper_mark_eV": -0.9}, "F 2p": {"electrons_per_atom": 5.4, "centre_eV": -3.02, "lower_mark_eV": -5.2, "upper_mark_eV": -1.5}}, "shares_within_0.3_eV_of_the_valence_band_top_percent": {"F 2p": 54, "Cr 3d": 43, "the rest": 3}, "shares_within_0.3_eV_of_the_conduction_band_bottom_percent": {"Cr 3d": 60, "F 2p": 36, "the rest": 4}, "shares_of_the_highest_filled_state_percent": {"F 2p": 60, "Cr 3d": 39, "the rest": 2}, "shares_of_the_lowest_empty_state_percent": {"Cr 3d": 62, "F 2p": 36, "the rest": 2}, "other_spins_edge_below_the_valence_band_top_eV": 1.15, "other_spins_edge_above_the_conduction_band_bottom_eV": 0.85, "top_and_bottom_have_opposite_spins": false}, "structure": {"cell": {"a": 9.223, "b": 4.767, "c": 6.982, "beta": 112.02}, "sites": [["Cr", "4a", 0, 0, 0], ["F", "4e", 0, 0.1537, 0.25], ["F", "8f", 0.0924, 0.2985, 0.9626], ["F", "8f", 0.181, 0.1454, 0.6306]], "relaxed_in": "r²SCAN+U+rVV10 (U = 1 eV on Cr)", "starting_structure": "a calculated one from the Materials Project"}, "ground_state": {"method": "r²SCAN+U+rVV10", "program": "our DFT code", "energy_above_hull_meV_per_atom": 53, "magnetic_order": "ferromagnetic"}, "notes_on_the_results": {"notes": ["The remaining notes are on the crystal's structure and ground state.", "The crystal's relaxation moved far from the starting structure.", "The crystal lies 53 meV per atom above another structure of this formula, one from the Materials Project in space group Pbcm.", "The electrons with a U may settle in several states, and this is the lowest that a search found in this cell."]}, "run_times": {"this_property": ["Our DFT code, r²SCAN+U+rVV10 single point with density of states (12 atoms, 245 k-points, 1,521-point k-mesh for the density of states, spin-polarised): 40 s on 16 vCPUs (Intel Xeon)."]}}